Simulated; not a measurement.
{"formula": "HgMnIO6", "space_group": "C2", "property": "magnetic ground state among collinear orders", "method": {"name": "r²SCAN", "program": "dft", "known_error": "On oxides and halides that come out as metals without a U in our tests, it told rightly whether a magnet has a net moment or is an antiferromagnet in 25 of 44, and gave moments to 32 of 38 that have no magnetic order. Its competing phases and elements may have used any of our builds. Put on one zero, their energies agreed within 0.13 meV per atom in nine of ten, but about one magnetic run in fifty ended in another state."}, "notes": ["The moments are spins alone, and a site's is that within a sphere whose radius is about 0.4 of its atom's shortest bond.", "A label such as O2 counts that element's sites, in the structure's order.", "The values with spin–orbit coupling rest on a further run, with no atom moved and the spins started along c. All the others leave it out.", "Plain r²SCAN's moments in the antiferromagnetic metals that we tested were about right where the measured ones are large, but 1 to 2 μB too high where those are about 2 μB or less. Plain r²SCAN also gives moments, small or large, to many metals that have no magnetic order.", "Without a U, r²SCAN can turn an insulating oxide or halide with moments into a metal."], "caution": "Some of these results are doubtful; see the notes after them.", "structure": {"cell": {"a": 5.316, "b": 8.752, "c": 4.923, "beta": 89.39}, "sites": [["Hg", "2a", 0, 0, 0], ["Mn", "2b", 0, 0.3296, 0.5], ["I", "2b", 0, 0.6656, 0.5], ["O", "4c", 0.1212, 0.4983, 0.2862], ["O", "4c", 0.1607, 0.8048, 0.2725], ["O", "4c", 0.1934, 0.1771, 0.2985]], "relaxed_in": "r²SCAN", "starting_structure": "a calculated one from the Alexandria database"}, "values": {"magnetic_order": "antiferromagnetic", "kind_of_order_is_decided_in_this_method": false, "net_moment_μB_per_formula_unit": 0.0, "site_moments_μB": {"Mn": [3.23, -3.23], "O2": [0.05, -0.05]}, "with_spin_orbit": {"sizes_of_spin_moments_μB": {"Mn": 3.23}}, "without_it_on_the_same_k_points": {"sizes_of_spin_moments_μB": {"Mn": 3.24}}, "list_of_orders": [{"order": "the ground state's order (spins opposed in all of the Mn–Mn pairs at 4.93 Å, half at 5.12 Å and half at 7.09 Å)", "energy_meV_per_magnetic_atom": -4.4}, {"order": "spins opposed in half of the Mn–Mn pairs at 4.93 Å, half at 5.12 Å and half at 7.09 Å", "energy_meV_per_magnetic_atom": -3.6}, {"order": "spins opposed in none of the Mn–Mn pairs at 4.93 Å, half at 5.12 Å and half at 7.09 Å", "energy_meV_per_magnetic_atom": -3.5}, {"order": "spins opposed in half of the Mn–Mn pairs at 4.93 Å, half at 5.12 Å and none at 7.09 Å", "energy_meV_per_magnetic_atom": -3.4}, {"order": "parallel spins", "energy_meV_per_magnetic_atom": 0}]}, "ground_state": {"method": "r²SCAN", "program": "dft", "energy_above_hull_meV_per_atom": 87}, "notes_on_the_results": {"notes": ["By their coarse meshes of k-points, the list's energies can be several meV off.", "The magnetic order is undecided, since the lowest states are too close to rank with confidence. One of them has a net moment of 4.0 μB per formula unit, and the values are for another. Spins are opposed in all of the Mn–Mn pairs at 4.92 Å and in half at 5.12 Å. The spins form alternating (111) layers, 3.4 Å apart.", "This is the lowest state found from nine collinear starts. The list's distances and energies, per Mn, are from rougher runs with fewer k-points, on the structure relaxed from parallel spins. With the two compared states relaxed and with the full k-points, this state lies 2.5 meV per Mn below parallel spins. The list leaves out further states, from −2.8 up."]}}